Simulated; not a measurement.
{"formula": "La3Mg3Pd2Pt", "space_group": "P-62m", "property": "orbital make-up of the electronic states", "method": {"name": "r²SCAN, with Löwdin's projections of the states", "program": "our DFT code", "known_error": "In our tests on 61 crystals, our DFT code and VASP agreed within 0.05 eV on a centre and 1 point on a share nine times in ten, but another choice of orbitals often changes a share by 10 to 60% of itself, and typically moves a centre by 0.1 eV, or by 0.3 for an early metal's d and 0.7 for a metal's p."}, "notes": ["Our DFT code projects the states on free atoms' orbitals, made orthogonal by Löwdin's method, and our own script averages over energy, so counts and shares are approximate.", "A shell's centre is the mean energy of the middle 80% of its filled states, over all its element's atoms, and its marks are the means around their 10% and 90% points. Its count includes its share of the bonds, so a formally empty shell has one too.", "Energies are from the Fermi level, and states are counted down to −12 eV, or −17 for La 5d. A shell may have gaps between its marks, so its centre is a mean and needn't be a level. Weight in a distant band can pull a mark far out, and the centre too.", "Densities of states are of both spins, and are converged to about 5%, except beside narrow peaks and in dips. Those at the Fermi level are averaged over about 0.1 eV, so beside a steep edge they take in its tail.", "The rest of the states lies in shells that aren't named, such as most elements' outer s, or in no orbital, as between the atoms. Most metals' empty p shells aren't projected on, so their neighbours' counts and shares take in part of that weight.", "The d shell of La is wide enough to take in part of the neighbours' states, so its weight in the filled states and at the Fermi level can be too high.", "The f shell of La is empty in the free atom, so its count is mixed in from other states, and its weight in the filled states and at the Fermi level depends much on the projection.", "These states are calculated without spin–orbit coupling, which would split Pt 5d."], "structure": {"cell": {"a": 7.699, "c": 4.187}, "sites": [["La", "3f", 0.4139, 0, 0], ["Mg", "3g", 0.7683, 0, 0.5], ["Pd", "2d", "1/3", "2/3", 0.5], ["Pt", "1a", 0, 0, 0]], "relaxed_in": "r²SCAN", "starting_structure": "a calculated one from the Open Quantum Materials Database"}, "values": {"filled_shells": {"La 5d": {"electrons_per_atom": 2.4, "centre_eV": -2.03, "lower_mark_eV": -4.1, "upper_mark_eV": -0.2}, "La 4f": {"electrons_per_atom": 0.2, "centre_eV": -1.89, "lower_mark_eV": -3.6, "upper_mark_eV": -0.1}, "Pd 4d": {"electrons_per_atom": 9.3, "centre_eV": -3.37, "lower_mark_eV": -3.8, "upper_mark_eV": -2.9}, "Pt 5d": {"electrons_per_atom": 9.3, "centre_eV": -3.39, "lower_mark_eV": -4.2, "upper_mark_eV": -2.6}}, "states_at_the_fermi_level_per_eV_per_atom": 0.79, "mean_states_per_eV_per_atom_in_ranges_from_the_fermi_level": {"−1.5 to 0 eV": 0.52, "−0.3 to 0 eV": 0.69, "0 to 0.3 eV": 0.75, "0 to 1.5 eV": 0.79}, "shares_at_the_fermi_level_percent": {"La 5d": 53, "La 4f": 6, "Pd 4d": 3, "Pt 5d": 3, "the rest": 34}, "states_at_the_fermi_level_per_eV_per_atom_of_its_element": {"La 5d": 1.25, "La 4f": 0.15, "Pd 4d": 0.12, "Pt 5d": 0.22}}, "ground_state": {"method": "r²SCAN", "program": "our DFT code", "energy_above_hull_meV_per_atom": 9, "magnetic_order": "none"}, "notes_on_the_results": {"notes": ["Within 1.5 eV of the Fermi level the density of states, per eV and atom and averaged over about 0.1 eV, is highest (1.33) at the upper end of that range. Within 1.5 eV of the Fermi level it is lowest (0.28) at −0.80 eV."]}, "run_times": {"this_property": ["Our DFT code, r²SCAN single point with density of states (9 atoms, 324 k-points, 1,600-point k-mesh for the density of states): 27 s on 16 vCPUs (AMD EPYC)."]}}